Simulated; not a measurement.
{"fragment": "CH3CHI", "formula": "C2H4I", "covered_by": "hfac*, 3 in the cell, or 1.9 a nm²", "abbreviations": {"hfac": "hexafluoroacetylacetonate, C5HO2F6"}, "face": "Ir(111)", "about": "Part of a network of reactions for the thermal atomic layer deposition of Ir on itself. The slab was cut from the crystal at rev-vdW-DF2's lattice (a = 3.859 Å), and is 11.1 Å thick, with its lowest 67% of atoms held. In rev-vdW-DF2's tests of this slab with Cl, CO and an adatom, a finer k-mesh than the energies' moved an energy of adsorption by up to 0.02 eV (1.0%), a wider cell (where the site was the same) by 0.05 eV (2.3%), and more held layers by 0.06 eV (2.9%), where the percentages are of those energies' mean size.", "method": "Plane-wave PAW DFT in our DFT code. rev-vdW-DF2 made the structures and vibrations, from starts that learned potentials proposed, and r²SCAN+rVV10, optB88-vdW and RPBE are single points on those structures. optB88-vdW is close kin to rev-vdW-DF2, so their agreement shows little. RPBE has no dispersion, so it binds large fragments too weakly, to the slab and to each other. A star marks what is adsorbed. Energies are electronic, with no zero-point energy unless they say so. PET-MAD ran with D3 dispersion. The slab is Ir150, with its lowest 100 atoms held, in a cell of 1.61 nm² by 30 Å, with a dipole correction. Its k-mesh is 2×2 shifted for structures and 3×3 shifted for energies, which are extrapolated from a Gaussian smearing of 0.2 eV. Each energy had a search for lower electronic states. rev-vdW-DF2's also tested for a magnet, and the other methods have spin only where it found one. In a bond or a structure the slab's atoms are marked (s) and the layer's (l), and z is from the slab's highest atom under the layer alone. Atoms count as bonded within 1.22 times the sum of their covalent radii plus 0.1 Å, and hollows of different stacking aren't told apart. Wavenumbers are with the slab held still, so by the reduced mass the stretch of a bond to one of its atoms is too low, by up to about half where that atom is much the lighter. The layer is held still too, so the stretch of a heavy atom's bond to one of its light atoms can be several times too low. The layer's copies are spectators, and whatever the equation names is added to them. Every structure has that same count, which stay whole on the slab but are arranged anew, and its energy is taken against the layer alone, as its own search arranged it, which needn't be the lowest way. What is added can squeeze the spectators into the rest of a small cell, which can cost more than on a wide face at this coverage. Only a metal atom that is added, bare or in a complex, may bond to spectators, and not if one of its ligands is their like. Any other bond to one counts as another species, and so as another step. Whether such a layer would form, or last at a process's temperature, isn't tested here.", "the_layer_alone_in_rev-vdW-DF2": {"copies_by_their_bonds": {"C to 1 Ir (×2); O to 1 Ir (×2)": 3}}, "known_errors": ["Against 9 binding energies of H, O and small molecules on Ru, Rh and Ir, derived from measurements, the mean absolute error was 0.33 eV (29% of the mean size) in rev-vdW-DF2, 0.49 (43%) in r²SCAN+rVV10, 0.33 (29%) in optB88-vdW and 0.29 (25%) in RPBE. In rev-vdW-DF2, all of them were too strong. RPBE's error is mostly that of NH₃ and two alkanes, which it binds too weakly or not at all. In rev-vdW-DF2, 7 differences between them of over 0.2 eV (0.61 on average) were 25% off, and 100% had the right sign. So rev-vdW-DF2 missed our pass mark (0.2 eV and 25%, with differences under 50% off and 85% right in sign). Trends between faces are barely tested. No measured case had a halogen, a precursor or a large ligand, or was on Mo or a compound.", "That check is of clean faces. Among spectators only two values were checked, water's binding among O on Ru and CO's barrier to burning among O on Rh (with 0.44 of a layer, against the measured 0.5), and the mean absolute error was 0.18 eV (20% of the mean size) in rev-vdW-DF2, 0.33 (37%) in r²SCAN+rVV10, 0.18 (21%) in optB88-vdW and 0.27 (30%) in RPBE. These are too few for a pass.", "A lower arrangement may exist. A fragment that is no step's reactant has seldom had such a start.", "Of 161 random states and tops on covered faces, a search twice as long from another seed found one lower by over 0.1 eV for 29 (18%), by 1.12 eV at most, and only a higher one for 25. It found one for 1 of the 2 that had none.", "In 14 random cases with no spin in the narrower cells, VASP's r²SCAN+rVV10 gave the saddles' heights over their two ends within 0.008 eV of this program's on average (1.0% of their mean size), and 0.04 eV at worst."], "search": "The learned potential PET-MAD relaxed 56 starts, and then 32 changes to the lowest. Some were set aside, as it broke up (37 starts). Another learned potential relaxed the lowest again. DFT relaxed 3 of the proposed structures.", "reaction": "2 CH4(g) + HI(g) → CH3CHI* + 2.5 H2(g)", "its_energy_eV": {"covered": {"rev-vdW-DF2": 0.61, "r²SCAN+rVV10": 0.39, "optB88-vdW": 0.55, "RPBE": 2.86, "range": "2.47 eV, 224% of their mean size (0.22 eV without RPBE)", "signs": "agree"}}, "in_rev-vdW-DF2": {"bonded": "C to 1 Ir; I to 1 Ir", "bonds_to_the_slab_Å": {"C5–Ir(s)": [2.06], "I7–Ir(s)": [2.65]}, "own_bonds_Å": {"C1–H2": 1.1, "C1–H3": 1.1, "C1–H4": 1.1, "C1–C5": 1.51, "C5–H6": 1.1, "C5–I7": 2.3}, "bader_charge_e": 0.24, "bader_charges_e": {"C1": 0.02, "H2": 0.03, "H3": 0.02, "H4": 0.06, "C5": -0.22, "H6": 0.06, "I7": 0.27}, "work_function_eV": {"the_layer_alone": 6.14, "with_it": 5.74}, "wavenumbers_cm-1": "74 79 120 128 193 249 283 365 481 920 959 1005 1039 1224 1341 1394 1421 2910 2968 2987 3021", "to_the_nearest_spectators_Å": ["I7–H(l) 2.67", "I7–F(l) 3.06", "I7–F(l) 3.22"], "structure_Å": "C1 0.00 0.00 2.94; H2 -1.09 -0.12 2.79; H3 0.20 -0.16 4.02; H4 0.27 1.03 2.69; C5 0.69 -1.03 2.08; H6 0.46 -2.05 2.41; I7 2.93 -1.10 2.55; Ir(s) 0.70 -0.90 0.03; Ir(s) 3.48 -0.90 -0.04; H(l) 4.38 1.14 2.65; F(l) 3.26 -4.08 3.15; F(l) 5.78 -2.57 2.92"}, "notes": ["On the clean face it relaxed to CH3CH* + I*.", "Some of the clean face's values are from a cell of another width."], "run_times": ["a search for a fragment's layers with the learned potential PET-MAD (234 atoms): 5,997 s on 16 vCPUs (AMD EPYC).", "anneals by molecular dynamics, and relaxations with a learned potential, and not DFT (192 atoms): 169 s on one shared H100.", "relaxations with a learned potential, and not DFT, 2 runs (192 to 199 atoms): 3 s each on one shared H100.", "rev-vdW-DF2 relaxation of a slab in our DFT code, 7 runs (192 to 199 atoms): 476 to 725 s each on 16 vCPUs (AMD EPYC, Intel Xeon).", "a run of our DFT code that needed more memory, 3 runs (192 to 199 atoms): 322 to 481 s each on 16 vCPUs (AMD EPYC).", "a run of our DFT code that needed more memory (192 atoms): 1,212 s on 32 vCPUs (AMD EPYC).", "rev-vdW-DF2 single point on a slab in our DFT code, with a search for lower electronic states (192 atoms): 1,584 s on 60 vCPUs (Intel Xeon).", "a search for a fragment's poses with the learned potential PET-MAD (157 atoms): 689 s on 16 vCPUs (Intel Xeon).", "a search for a fragment's poses among spectators with the learned potential PET-MAD (199 atoms): 1,477 s on 16 vCPUs (AMD EPYC).", "rev-vdW-DF2 single point on a slab in our DFT code, with a search for lower electronic states, 2 runs (192 to 199 atoms): 845 to 1,171 s each on 32 vCPUs (AMD EPYC).", "r²SCAN+rVV10 single point on a slab in our DFT code, with a search for lower electronic states, 2 runs (192 to 199 atoms): 1,039 to 4,590 s each on 16 vCPUs (AMD EPYC, Intel Xeon).", "optB88-vdW single point on a slab in our DFT code, with a search for lower electronic states, 2 runs (192 to 199 atoms): 246 to 357 s each on 16 vCPUs (AMD EPYC).", "RPBE single point on a slab in our DFT code, with a search for lower electronic states, 2 runs (192 to 199 atoms): 304 to 694 s each on 16 vCPUs (AMD EPYC, Intel Xeon).", "rev-vdW-DF2 single point on a slab in our DFT code, with a search for lower electronic states (192 atoms): 203 s on 16 vCPUs (AMD EPYC).", "rev-vdW-DF2 force constants of an adsorbate by finite differences in our DFT code, 2 runs (199 atoms): 1,169 to 5,033 s each on 16 vCPUs (AMD EPYC, Intel Xeon)."]}